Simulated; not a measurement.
{"formula": "RhIr3Si4", "space_group": "Pm", "property": "relaxed structure and formation energy", "method": {"name": "r²SCAN", "program": "our DFT code", "known_error": "On alloys and other crystals with few anions or none in our tests, it missed measured formation enthalpies by 0.05 eV per atom and volumes by 1.5% on average. Its competing phases and elements may have used one too. Put on one zero, their energies agreed within 0.13 meV per atom in nine of ten, but about one magnetic run in fifty ended in another state."}, "notes": ["A learned potential took the relaxation's first steps, and DFT finished it. No distortion of lower symmetry was looked for, except any that an order of spins or orbitals brings, so the crystal may be unstable against one.", "The values with spin–orbit coupling rest on a further run, with no atom moved and the spins started along c. All the others leave it out. In our tests on six compounds, our DFT code and VASP differed by 0.01 eV per atom on average in the coupling's effect on the formation energy.", "The hull is built from a list of measured and predicted phases of these elements, in the same method. Most of those were relaxed by a learned potential and then loosely by DFT, which in a few left the potential's cell as it was.", "In our tests the cohesive energies of 22 transition metals missed by 0.4 eV per atom on average, and a compound carries its elements' errors in proportion.", "The states at the Fermi level are averaged over about 0.1 eV.", "A label such as Ir1 counts that element's sites, in the structure's order.", "The formation energy is relative to fcc Rh, fcc Ir and diamond Si.", "Our list of phases has no other structure of this formula, so none was compared."], "caution": "Some of these results are doubtful; see the notes after them.", "structure": {"cell": {"a": 5.558, "b": 3.175, "c": 6.333, "beta": 89.92}, "sites": [["Rh", "1a", 0, 0, 0], ["Ir", "1a", 0.5006, 0, 0.0891], ["Ir", "1b", -0.0013, 0.5, 0.591], ["Ir", "1b", 0.499, 0.5, 0.4991], ["Si", "1a", 0.1818, 0, 0.3529], ["Si", "1a", 0.6827, 0, 0.7359], ["Si", "1b", 0.3158, 0.5, 0.8549], ["Si", "1b", 0.8178, 0.5, 0.2323]], "relaxed_in": "r²SCAN", "before_relaxation": {"source": "a guess, made by putting other elements into another crystal's structure, and relaxing or resizing it with learned potentials", "space_group": "Pm", "cell": {"a": 5.446, "b": 3.374, "c": 6.209, "beta": 90.23}, "sites": [["Rh", "1a", 0, 0, 0], ["Ir", "1a", 0.5, 0, 0.0872], ["Ir", "1b", 0.0041, 0.5, 0.5847], ["Ir", "1b", 0.5048, 0.5, 0.5003], ["Si", "1a", 0.1857, 0, 0.3635], ["Si", "1a", 0.6836, 0, 0.724], ["Si", "1b", 0.3216, 0.5, 0.8629], ["Si", "1b", 0.8163, 0.5, 0.2204]]}}, "values": {"formation_energy_eV_per_atom": -0.767, "energy_above_hull_meV_per_atom": 0, "cohesive_energy_eV_per_atom": 6.45, "band_gap_eV": 0.0, "states_at_fermi_level_per_eV_per_atom": 0.18, "unenhanced_sommerfeld_coefficient_mJ_per_K2_per_mol_of_atoms": 0.42, "density_g_per_cm3": 11.77, "volume_Å3_per_atom": 13.97, "magnetic_order": "ferrimagnetic", "kind_of_order_is_decided_in_this_method": false, "net_moment_μB_per_formula_unit": 0.11, "formation_energy_with_spin_orbit_eV_per_atom": -0.748, "band_gap_with_spin_orbit_eV": 0.0, "states_at_fermi_level_with_spin_orbit_per_eV_per_atom": 0.21, "dimensions_of_bonding": 3, "is_polar": true, "nearest_neighbours_Å": {"Rh–Si": 2.39, "Ir–Si": 2.4}, "neighbours": {"Rh": "6 Si at 2.39 to 2.54 Å and 4 Ir (1 at 2.83, 1 at 2.84 and 2 at 3.04 Å)", "Ir1 and Ir2": "6 Si at 2.40 to 2.54 Å, 2 Rh at 2.83 to 3.04 Å and 2 Ir at 2.84 to 3.04 Å", "Ir3": "6 Si at 2.41 to 2.55 Å and 4 Ir (2 at 2.84 and 2 at 3.04 Å)", "Si1 and Si2": "5 Ir at 2.41 to 2.55 Å, 1 Rh at 2.43 to 2.45 Å and 2 Si at 2.68 to 2.69 Å", "Si3": "4 Ir (2 at 2.40, 1 at 2.43 and 1 at 2.47 Å), 2 Rh at 2.54 Å and 2 Si at 2.69 Å", "Si4": "2 Rh at 2.39 Å, 4 Ir (1 at 2.45, 1 at 2.49 and 2 at 2.54 Å) and 2 Si at 2.68 Å"}, "shortest_distances_of_other_pairs_Å": {"Rh–Rh": 3.18}, "lowest_mixture_of_other_formulas": [{"formula": "RhIr7Si8", "space_group": "Pm", "share_of_atoms": 0.857, "formation_energy_eV_per_atom": -0.75, "structure_is_from": "our own calculations"}, {"formula": "RhSi", "space_group": "Pnma", "share_of_atoms": 0.143, "formation_energy_eV_per_atom": -0.846, "structure_is_from": "the Materials Project"}], "energy_above_that_mixture_meV_per_atom": -4}, "notes_on_the_results": {"notes": ["Another order lies about as low in the rougher runs, and the net moment is small, so the kind of order isn't decided.", "DFT often gives a metal weak moments that the real one lacks, so this one's may not be real.", "It has no gap, as the valence and conduction bands overlap, by at least 0.61 eV.", "With spin–orbit coupling it has no gap, as the valence and conduction bands, of both spins together, overlap by at least 0.52 eV. Without it there is none, as they overlap by at least 0.57 eV. The two overlaps come from different k-points, so a change in them needn't all be the coupling's."]}, "run_times": {"relaxation_and_ground_state": ["The learned potential PET-MAD, first guess at the structure, which DFT may not use (8 atoms): 10 s on 4 vCPUs (Intel Xeon).", "Our DFT code, r²SCAN single point, 3 runs (8 atoms): from 12 s (288 k-points, light settings) to 34 s (288 k-points, spin-polarised, light settings) on 4 vCPUs (AMD EPYC), summing to 62 s.", "Our DFT code, r²SCAN single point, 2 runs (8 atoms, 792 k-points): 16 s and 19 s (spin-polarised) on 16 vCPUs (AMD EPYC).", "Our DFT code, r²SCAN relaxation, 3 runs (8 atoms): from 15 s (336 k-points, 5 steps) to 24 s (336 k-points, spin-polarised, 6 steps) on 16 vCPUs (AMD EPYC), summing to 55 s.", "Our DFT code, r²SCAN single point with band energies, 3 runs (8 atoms, 792 k-points, spin-polarised): from 20 s (bands at 40 k-points) to 38 s (bands at 547 k-points) on 16 vCPUs (AMD EPYC), summing to 89 s.", "Our DFT code, r²SCAN single point with density of states (8 atoms, 180 k-points, 1,440-point k-mesh for the density of states, spin-polarised): 21 s on 16 vCPUs (AMD EPYC).", "Our DFT code, r²SCAN+SOC single point with density of states (8 atoms, 180 k-points, 1,440-point k-mesh for the density of states): 2.4 min on 16 vCPUs (AMD EPYC).", "Our DFT code, r²SCAN+SOC single point with band energies (8 atoms, 180 k-points, bands at 22 k-points): 80 s on 16 vCPUs (AMD EPYC).", "Together these used 2.0 vCPU-hours."]}}